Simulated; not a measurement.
{"material": "Co(0001) on Mo₂C(101) (ζ-Fe₂N structure)", "family": "metal films on ceramics with which they would react", "design": {"metal": "Co(0001)", "substrate": "Mo2C(101)"}, "interface": "Co(0001) on Mo₂C(101) (ζ-Fe₂N structure)", "metal_structure": "hcp", "model": "A clean film on a clean face, at 0 K. It is strained to a common cell with at least six of its atoms to a layer, and never to a smaller one or a multiple of that, even where the two lattices match, so it usually meets the face at many different sites. The work of adhesion is the work to part them, or twice the metal's surface energy if that is less. The contact angle follows from it by the Young–Dupré equation.", "method": "r²SCAN+rVV10 with PAW at 450 eV, in the DFT code. The learned potential PET-MAD searched for the face's reconstruction and the film's placing, and DFT relaxed the lowest that it found, with the ceramic's lower half held and the film's outer layers rigid. There is no dipole correction. The search left different reconstructions on the slab's top and its underside. The ceramic's surface energy is that of a slab with the lower of those two reconstructions on both sides, by r²SCAN+rVV10, with its own PAW datasets and a smooth cutoff centred on 450 eV. The metal's surface energy is for the film's own strain, by r²SCAN+rVV10, with its own PAW datasets and a smooth cutoff centred on 510 eV. The crystal was strained in the plane as the film is, and its planes' spacing was relaxed. A slab of eight such planes, with one cell in the plane and so no room to reconstruct, was relaxed, and counted from that crystal. With no strain that method gives 2.50 J/m², against 2.55 at 450 eV in the DFT code. Each material's crystal, the ceramic's surface energy and an insulator's band edges were calculated once beforehand, and aren't among this design's timed runs. The crystals and edges are from the DFT code.", "check_against_measurements": {"summary": "This method failed its check. On 45 pairs that would react, changes in the work of adhesion were 1.3 J/m² from those of liquid drops, mostly read at second hand, where 0.45 was allowed and predicting none gives 0.94. Under half of the large changes had the right sign. The drops' works were divided by 0.78, for temperature. A real drop lies on the products of its reaction, while this film lies on the unreacted crystal. The angle was not scored, and the height and any barrier are unchecked.", "properties": {}}, "warnings": ["The pair was screened for reactions by a potential with no spin, which can miss this metal's."], "caution": "Some of these results are doubtful; see the notes after them.", "work_of_adhesion_J_per_m2": null, "work_to_part_J_per_m2": null, "work_to_part_before_sides_relax_J_per_m2": null, "work_to_part_by_PET_MAD_J_per_m2": null, "given_back_as_sides_relax_J_per_m2": null, "contact_angle_degrees": null, "metal_surface_energy_J_per_m2": 2.57, "ceramic_surface_energy_mean_of_both_faces_J_per_m2": 3.02, "first_layer_above_highest_ceramic_atom_angstrom": 1.69, "first_layer_to_nearest_ceramic_atom": {"Co–Mo": {"least_angstrom": 2.44, "mean_angstrom": 2.6, "film_atoms": 18, "film_atoms_near_the_least": 18, "near_means_within_angstrom": 0.35}, "Co–C": {"least_angstrom": 1.88, "mean_angstrom": 2.72, "film_atoms": 18, "film_atoms_near_the_least": 6, "near_means_within_angstrom": 0.35}}, "in_the_top_angstrom_of_a_cell_of_the_bare_face": "2 C and 4 Mo, for the reconstruction under the film", "area_angstrom2": 84.8, "film_principal_strains": [-0.0506, -0.0567], "angle_as_laid_between_film_shortest_in_plane_bond_and_face_shortest_repeat_degrees": 30.2, "k_mesh": [4, 2, 1], "crystals": ["Mo₂C is indexed in Pbcn, with a = 4.718 Å, b = 6.040 Å, c = 5.197 Å, as DFT relaxed it. It started from the Materials Project's entry mp-1552, which PET-MAD relaxed first."], "structure_relaxed_by_PET_MAD": {"cell_angstrom": [[-7.02, 0.0, 0.0], [0.0, -12.08, 0.0], [0.0, 0.0, 27.992]], "elements": ["Mo", "Mo", "Mo", "Mo", "C", "C", "C", "C", "Mo", "Mo", "Mo", "Mo", "Mo", "Mo", "Mo", "Mo", "C", "C", "C", "C", "Mo", "Mo", "Mo", "Mo", "Mo", "Mo", "Mo", "Mo", "C", "C", "C", "C", "Mo", "Mo", "Mo", "Mo", "Mo", "Mo", "Mo", "Mo", "C", "C", "C", "C", "Mo", "Mo", "Mo", "Mo", "Mo", "Mo", "Mo", "Mo", "C", "C", "C", "C", "Mo", "Mo", "Mo", "Mo", "Mo", "Mo", "Mo", "Mo", "C", "C", "C", "C", "Mo", "Mo", "Mo", "Mo", "Co", "Co", "Co", "Co", "Co", "Co", "Co", "Co", "Co", "Co", "Co", "Co", "Co", "Co", "Co", "Co", "Co", "Co", "Co", "Co", "Co", "Co", "Co", "Co", "Co", "Co", "Co", "Co", "Co", "Co", "Co", "Co", "Co", "Co", "Co", "Co", "Co", "Co", "Co", "Co", "Co", "Co", "Co", "Co", "Co", "Co", "Co", "Co", "Co", "Co", "Co", "Co", "Co", "Co", "Co", "Co", "Co", "Co", "Co", "Co", "Co", "Co", "Co", "Co", "Co", "Co", "Co", "Co", "Co", "Co", "Co", "Co"], "positions_angstrom": [[-6.094, -2.262, 5.5], [-6.094, -8.302, 5.5], [-6.236, -5.281, 5.655], [-6.236, -11.321, 5.655], [-1.283, -5.338, 5.688], [-1.283, -11.378, 5.688], [-4.729, -3.767, 5.515], [-4.729, -9.807, 5.515], [-3.352, -5.283, 6.053], [-3.352, -11.323, 6.053], [-3.399, -2.264, 6.266], [-3.399, -8.304, 6.266], [-1.224, -3.729, 7.119], [-1.224, -9.769, 7.119], [-1.192, -0.7, 7.238], [-1.192, -6.74, 7.238], [-4.725, -0.741, 5.513], [-4.725, -6.781, 5.513], [-6.771, -2.256, 7.381], [-6.771, -8.296, 7.381], [-5.303, -0.73, 7.677], [-5.303, -6.77, 7.677], [-5.309, -3.798, 7.677], [-5.309, -9.838, 7.677], [-3.107, -2.226, 8.815], [-3.107, -8.266, 8.815], [-3.076, -5.324, 8.804], [-3.076, -11.364, 8.804], [-5.149, -5.301, 9.147], [-5.149, -11.341, 9.147], [-1.639, -3.759, 9.147], [-1.639, -9.799, 9.147], [-0.207, -5.304, 9.407], [-0.207, -11.344, 9.407], [-0.174, -2.284, 9.443], [-0.174, -8.324, 9.443], [-4.984, -3.746, 10.58], [-4.997, -9.76, 10.549], [-4.991, -0.726, 10.627], [-4.979, -6.751, 10.654], [-0.062, -0.782, 10.899], [-0.06, -6.787, 10.892], [-3.557, -2.25, 10.879], [-3.557, -8.283, 10.919], [-2.133, -0.742, 11.184], [-2.134, -6.771, 11.226], [-2.126, -3.77, 11.199], [-2.108, -9.788, 11.179], [-7.005, -2.275, 12.415], [-6.953, -8.332, 12.329], [-6.937, -5.28, 12.366], [-6.953, -11.326, 12.326], [-1.956, -5.252, 12.748], [-1.972, -11.299, 12.679], [-5.491, -3.734, 12.562], [-5.466, -9.804, 12.56], [-4.036, -5.279, 12.845], [-4.042, -11.353, 12.833], [-3.996, -2.25, 12.929], [-3.97, -8.33, 13.003], [-1.94, -3.747, 14.281], [-1.86, -9.854, 14.242], [-1.859, -0.802, 14.098], [-1.816, -6.844, 14.151], [-3.9, -0.068, 14.794], [-3.837, -7.209, 14.861], [-0.414, -2.314, 14.796], [-0.388, -8.391, 14.456], [-5.966, -0.714, 14.375], [-5.902, -6.792, 14.37], [-5.794, -3.75, 14.606], [-5.951, -9.912, 14.577], [-9.721, -19.686, 16.397], [-7.358, -19.715, 16.261], [-8.534, -17.66, 16.356], [-9.742, -15.737, 16.646], [-4.975, -19.689, 16.48], [-6.161, -17.643, 16.463], [-7.402, -15.682, 16.484], [-8.552, -13.712, 16.427], [-9.694, -11.668, 16.197], [-3.843, -17.513, 15.446], [-4.922, -15.713, 16.761], [-6.147, -13.748, 16.562], [-7.346, -11.645, 16.191], [-8.513, -21.741, 16.614], [-3.856, -13.94, 15.478], [-4.98, -11.691, 16.377], [-6.163, -21.732, 16.813], [-3.836, -21.732, 16.442], [-8.512, -20.344, 18.47], [-6.181, -20.314, 18.537], [-7.358, -18.354, 18.405], [-8.514, -16.353, 18.51], [-3.826, -20.374, 18.466], [-4.996, -18.34, 18.445], [-6.196, -16.341, 18.546], [-7.363, -14.324, 18.508], [-8.522, -12.31, 18.35], [-9.694, -18.35, 18.383], [-3.813, -16.365, 18.603], [-4.993, -14.294, 18.539], [-6.183, -12.302, 18.424], [-7.372, -22.405, 18.576], [-9.696, -14.301, 18.472], [-3.822, -12.327, 18.406], [-4.965, -22.402, 18.555], [-9.694, -22.393, 18.476], [-9.686, -19.699, 20.488], [-7.346, -19.699, 20.488], [-8.516, -17.686, 20.488], [-9.686, -15.672, 20.488], [-5.006, -19.699, 20.488], [-6.176, -17.686, 20.488], [-7.346, -15.672, 20.488], [-8.516, -13.659, 20.488], [-9.686, -11.646, 20.488], [-3.836, -17.686, 20.488], [-5.006, -15.672, 20.488], [-6.176, -13.659, 20.488], [-7.346, -11.646, 20.488], [-8.516, -21.712, 20.488], [-3.836, -13.659, 20.488], [-5.006, -11.646, 20.488], [-6.176, -21.712, 20.488], [-3.836, -21.712, 20.488], [-8.516, -20.37, 22.492], [-6.176, -20.37, 22.492], [-7.346, -18.357, 22.492], [-8.516, -16.344, 22.492], [-3.836, -20.37, 22.492], [-5.006, -18.357, 22.492], [-6.176, -16.344, 22.492], [-7.346, -14.33, 22.492], [-8.516, -12.317, 22.492], [-9.686, -18.357, 22.492], [-3.836, -16.344, 22.492], [-5.006, -14.33, 22.492], [-6.176, -12.317, 22.492], [-7.346, -22.384, 22.492], [-9.686, -14.33, 22.492], [-3.836, -12.317, 22.492], [-5.006, -22.384, 22.492], [-9.686, -22.384, 22.492]]}, "structure_relaxed_by_DFT": {"cell_angstrom": [[-7.02, 0.0, 0.0], [0.0, -12.08, 0.0], [0.0, 0.0, 27.992]], "elements": ["Mo", "Mo", "Mo", "Mo", "C", "C", "C", "C", "Mo", "Mo", "Mo", "Mo", "Mo", "Mo", "Mo", "Mo", "C", "C", "C", "C", "Mo", "Mo", "Mo", "Mo", "Mo", "Mo", "Mo", "Mo", "C", "C", "C", "C", "Mo", "Mo", "Mo", "Mo", "Mo", "Mo", "Mo", "Mo", "C", "C", "C", "C", "Mo", "Mo", "Mo", "Mo", "Mo", "Mo", "Mo", "Mo", "C", "C", "C", "C", "Mo", "Mo", "Mo", "Mo", "Mo", "Mo", "Mo", "Mo", "C", "C", "C", "C", "Mo", "Mo", "Mo", "Mo", "Co", "Co", "Co", "Co", "Co", "Co", "Co", "Co", "Co", "Co", "Co", "Co", "Co", "Co", "Co", "Co", "Co", "Co", "Co", "Co", "Co", "Co", "Co", "Co", "Co", "Co", "Co", "Co", "Co", "Co", "Co", "Co", "Co", "Co", "Co", "Co", "Co", "Co", "Co", "Co", "Co", "Co", "Co", "Co", "Co", "Co", "Co", "Co", "Co", "Co", "Co", "Co", "Co", "Co", "Co", "Co", "Co", "Co", "Co", "Co", "Co", "Co", "Co", "Co", "Co", "Co", "Co", "Co", "Co", "Co", "Co", "Co"], "positions_angstrom": [[-6.094, -2.262, 5.5], [-6.094, -8.302, 5.5], [-6.236, -5.281, 5.655], [-6.236, -11.321, 5.655], [-1.283, -5.338, 5.688], [-1.283, -11.378, 5.688], [-4.729, -3.767, 5.515], [-4.729, -9.807, 5.515], [-3.352, -5.283, 6.053], [-3.352, -11.323, 6.053], [-3.399, -2.264, 6.266], [-3.399, -8.304, 6.266], [-1.224, -3.729, 7.119], [-1.224, -9.769, 7.119], [-1.192, -0.7, 7.238], [-1.192, -6.74, 7.238], [-4.725, -0.741, 5.513], [-4.725, -6.781, 5.513], [-6.771, -2.256, 7.381], [-6.771, -8.296, 7.381], [-5.303, -0.73, 7.677], [-5.303, -6.77, 7.677], [-5.309, -3.798, 7.677], [-5.309, -9.838, 7.677], [-3.107, -2.226, 8.815], [-3.107, -8.266, 8.815], [-3.076, -5.324, 8.804], [-3.076, -11.364, 8.804], [-5.149, -5.301, 9.147], [-5.149, -11.341, 9.147], [-1.639, -3.759, 9.147], [-1.639, -9.799, 9.147], [-0.207, -5.304, 9.407], [-0.207, -11.344, 9.407], [-0.174, -2.284, 9.443], [-0.174, -8.324, 9.443], [-5.019, -3.73, 10.586], [-5.002, -9.764, 10.559], [-4.987, -0.714, 10.646], [-4.978, -6.749, 10.642], [-0.054, -0.772, 10.895], [-0.045, -6.783, 10.882], [-3.573, -2.259, 10.917], [-3.553, -8.301, 10.929], [-2.13, -0.738, 11.141], [-2.128, -6.756, 11.122], [-2.122, -3.761, 11.187], [-2.093, -9.806, 11.176], [-6.997, -2.298, 12.371], [-6.954, -8.36, 12.278], [-6.93, -5.287, 12.37], [-6.948, -11.336, 12.339], [-1.969, -5.247, 12.658], [-1.975, -11.317, 12.654], [-5.498, -3.746, 12.611], [-5.485, -9.832, 12.59], [-4.039, -5.295, 12.86], [-4.048, -11.366, 12.823], [-4.0, -2.294, 12.982], [-3.982, -8.409, 12.974], [-1.851, -3.741, 14.199], [-1.794, -9.82, 14.172], [-1.866, -0.833, 14.029], [-1.821, -6.89, 13.946], [-3.908, -0.574, 14.472], [-3.886, -6.863, 14.353], [-0.427, -2.261, 14.737], [-0.356, -8.347, 14.377], [-5.97, -0.728, 14.355], [-5.955, -6.765, 14.403], [-5.957, -3.736, 14.626], [-5.95, -9.8, 14.604], [-10.028, -19.884, 15.956], [-7.557, -19.918, 16.276], [-8.51, -17.774, 16.078], [-9.832, -15.927, 16.739], [-5.179, -19.778, 16.747], [-6.25, -17.751, 16.654], [-7.51, -15.814, 16.748], [-8.689, -13.816, 16.503], [-9.961, -11.815, 16.167], [-3.968, -17.499, 15.56], [-5.048, -15.799, 16.931], [-6.348, -13.802, 16.666], [-7.559, -11.633, 16.02], [-8.803, -21.903, 16.775], [-3.962, -14.071, 15.755], [-5.189, -11.799, 16.596], [-6.437, -21.888, 16.99], [-4.081, -21.831, 16.547], [-8.807, -20.302, 18.575], [-6.452, -20.342, 18.735], [-7.655, -18.362, 18.506], [-8.746, -16.42, 18.766], [-4.035, -20.334, 18.717], [-5.225, -18.356, 18.744], [-6.408, -16.357, 18.781], [-7.625, -14.323, 18.747], [-8.765, -12.297, 18.337], [-10.042, -18.309, 17.802], [-4.014, -16.432, 18.866], [-5.252, -14.316, 18.74], [-6.448, -12.289, 18.579], [-7.637, -22.396, 18.844], [-9.947, -14.354, 18.561], [-4.046, -12.35, 18.618], [-5.211, -22.39, 18.795], [-9.959, -22.409, 18.723], [-9.931, -19.728, 20.81], [-7.591, -19.728, 20.81], [-8.761, -17.714, 20.81], [-9.931, -15.701, 20.81], [-5.251, -19.728, 20.81], [-6.421, -17.714, 20.81], [-7.591, -15.701, 20.81], [-8.761, -13.688, 20.81], [-9.931, -11.674, 20.81], [-4.082, -17.714, 20.81], [-5.251, -15.701, 20.81], [-6.421, -13.688, 20.81], [-7.591, -11.674, 20.81], [-8.761, -21.741, 20.81], [-4.082, -13.688, 20.81], [-5.251, -11.674, 20.81], [-6.421, -21.741, 20.81], [-4.082, -21.741, 20.81], [-8.761, -20.399, 22.814], [-6.421, -20.399, 22.814], [-7.591, -18.385, 22.814], [-8.761, -16.372, 22.814], [-4.082, -20.399, 22.814], [-5.251, -18.385, 22.814], [-6.421, -16.372, 22.814], [-7.591, -14.359, 22.814], [-8.761, -12.345, 22.814], [-9.931, -18.385, 22.814], [-4.082, -16.372, 22.814], [-5.251, -14.359, 22.814], [-6.421, -12.345, 22.814], [-7.591, -22.412, 22.814], [-9.931, -14.359, 22.814], [-4.082, -12.345, 22.814], [-5.251, -22.412, 22.814], [-9.931, -22.412, 22.814]]}, "notes_on_the_results": {"warnings": ["The film wasn't laid on the reconstruction whose surface energy is given, but on a costlier one. On the lower one its height, its structure and any barrier could differ a good deal.", "To fit the cell, the film's area is reduced by over 5%. The metal's surface energy is that strained film's. The comparison with measurements used unstrained ones, so it doesn't test this one.", "By PET-MAD's energies of known phases, these two would react, by 0.16 eV an atom. This is their contact before any new phase has grown."], "why_null": "Values of work_of_adhesion_J_per_m2, work_to_part_J_per_m2, work_to_part_before_sides_relax_J_per_m2, work_to_part_by_PET_MAD_J_per_m2, given_back_as_sides_relax_J_per_m2 and contact_angle_degrees that aren't known to be sound are left out."}, "run_times": ["search of a film's placings with PET-MAD (144 atoms): 141 s on 16 vCPUs (AMD EPYC).", "r²SCAN+rVV10 relaxation of a slab (144 atoms): 4,115 s on 60 vCPUs (AMD EPYC).", "r²SCAN+rVV10 relaxation of a slab, 5 runs (72 atoms): 65 to 4,852 s each on 16 vCPUs (AMD EPYC).", "r²SCAN+rVV10 relaxation of a metal's crystal and slab, 2 runs (8 atoms): 48 to 196 s each on 16 vCPUs (AMD EPYC, Intel Xeon)."]}